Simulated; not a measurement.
{"formula": "BaZn2Si2O7", "space_group": "Cmcm", "property": "lattice thermal conductivity", "of": {"temperature_K": 600}, "method": {"name": "the phonons' Boltzmann equation with three-phonon, four-phonon and isotope scattering, and wave-like tunnelling between branches, on forces from r²SCAN", "program": "The DFT code, phono3py 4.13 and FourPhonon 1.3, with our own scripts for the force constants", "known_error": "In our test of r²SCAN near 300 K on 7 crystals with such strongly damped phonons, it was typically a factor of 1.4 from the measured value, and mostly too low."}, "notes": ["The crystal is taken as perfectly ordered, and any mixing of its elements on one kind of site, as in a solid solution, would usually lower the conductivity, and greatly if their masses differ widely.", "The conductivity is a mean over directions, for the perfect lattice as it is at 0 K, whether or not that survives to this temperature.", "The force constants were fitted to the forces in 58 randomly displaced supercells, with Born charges found by perturbation theory with r²SCAN.", "The strongest bonds set the cubic forces' share, which says little of a loosely held atom.", "The carriers' medians are weighted by the heat that each mode carries, and that of the free path needn't be the product of the other two. These medians follow whichever modes still carry the heat, so more scattering can raise them.", "Branches are counted from the lowest at each wavevector.", "The phonons' mesh has 294 wavevectors, and a listed mode's share of the heat is that of all its equivalent wavevectors together. The modes nearest Γ also stand for the longer waves that the mesh misses, so their shares, and those of the lowest frequencies, depend on the mesh. The four-phonon rates are sampled at random, so the lifetime and share of a mode that is scattered mostly that way can be far off.", "Tunnelling between branches is in the conductivity, and is left out of the shares of the heat and of the medians.", "The grains' walls are taken to scatter every phonon. The values by axis within one grain have the bulk crystal's tunnelling.", "Wavevectors q are in the reciprocal axes of the conventional cell.", "The remaining notes are on the crystal's structure and ground state.", "The gap in r²SCAN is typically 20 to 30% too narrow, by our tests."], "caution": "Some of these results are doubtful; see the notes after them.", "values": {"conductivity_W_per_m_K": 1.6, "conductivity_by_axis_W_per_m_K": {"a": 1.9, "b": 1.1, "c": 1.6}, "isotopically_pure_conductivity_W_per_m_K": 1.6, "conductivity_in_100_nm_grains_W_per_m_K": 1.4, "conductivity_by_axis_within_one_100_nm_grain_W_per_m_K": {"a": 1.7, "b": 1.0, "c": 1.4}, "frequency_below_which_heat_is_carried_in_100_nm_grains_cm-1": {"50%": 54, "90%": 176}, "percent_of_heat_by_the_lowest_three_branches_in_100_nm_grains": 58, "lattice_thermal_diffusivity_mm2_per_s": 0.6, "isochoric_heat_capacity_MJ_per_m3_K": 2.63, "heat_carriers": {"median_free_path_nm": 12, "median_speed_km_per_s": 2.3, "median_lifetime_ps": 4.5, "percent_of_heat_capacity_that_carries_half_the_heat": 0.53}, "frequency_below_which_heat_is_carried_cm-1": {"50%": 49, "90%": 155}, "percent_of_heat_by_frequency_cm-1": {"0 to 50": 51, "50 to 100": 27, "100 to 150": 11, "150 to 200": 4, "200 to 250": 0, "250 to 300": 1, "300 to 350": 0, "350 to 400": 0, "over 400": 5}, "percent_of_heat_by_branch": {"1": 21, "2": 30, "3": 14, "4": 2, "5": 2, "6": 3, "7 to 72": 28}, "modes_that_carry_the_most_heat": [{"branch": 2, "at": "q = (1/3, 0, 1/7)", "equivalent_wavevectors": 4, "frequency_cm-1": 31, "speed_km_per_s": 2.8, "lifetime_ps": 22, "percent_of_heat": 4.5}, {"branch": 3, "at": "q = (1/3, 0, 0)", "equivalent_wavevectors": 2, "frequency_cm-1": 54, "speed_km_per_s": 5.6, "lifetime_ps": 7.0, "percent_of_heat": 3.8}, {"branch": 2, "at": "q = (0, 0, 1/7)", "equivalent_wavevectors": 2, "frequency_cm-1": 25, "speed_km_per_s": 3.4, "lifetime_ps": 18, "percent_of_heat": 3.0}, {"branch": 2, "at": "q = (1/3, 1/7, 1/7)", "equivalent_wavevectors": 8, "frequency_cm-1": 34, "speed_km_per_s": 2.5, "lifetime_ps": 11, "percent_of_heat": 2.9}, {"branch": 2, "at": "q = (1/3, 0, 0)", "equivalent_wavevectors": 2, "frequency_cm-1": 30, "speed_km_per_s": 3.4, "lifetime_ps": 15, "percent_of_heat": 2.9}, {"branch": 2, "at": "q = (1/3, 1/7, 0)", "equivalent_wavevectors": 4, "frequency_cm-1": 33, "speed_km_per_s": 3.0, "lifetime_ps": 11, "percent_of_heat": 2.8}, {"branch": 1, "at": "q = (0, 1/7, 0)", "equivalent_wavevectors": 2, "frequency_cm-1": 15, "speed_km_per_s": 2.3, "lifetime_ps": 44, "percent_of_heat": 2.6}, {"branch": 3, "at": "q = (0, 0, 1/7)", "equivalent_wavevectors": 2, "frequency_cm-1": 40, "speed_km_per_s": 5.1, "lifetime_ps": 6.8, "percent_of_heat": 2.5}], "heat_capacity_weighted_anharmonic_linewidth_percent_of_frequency": 5.2, "cubic_forces_at_classical_thermal_displacements_percent_of_harmonic": 21, "four_phonon_percent_of_heat_carrying_phonons_scattering": 20, "tunnelling_percent_of_conductivity": 31}, "structure": {"cell": {"a": 12.96, "b": 7.838, "c": 6.625}, "sites": [["Ba", "4c", 0, 0.2335, 0.25], ["Zn", "8e", 0.2747, 0, 0], ["Si", "8g", 0.1187, 0.7962, 0.25], ["O", "4c", 0, 0.881, 0.25], ["O", "8g", 0.1929, 0.9663, 0.25], ["O", "16h", 0.1317, 0.3104, 0.5445]], "relaxed_in": "r²SCAN", "starting_structure": "a calculated one from the Materials Project"}, "ground_state": {"method": "r²SCAN", "program": "dft", "energy_above_hull_meV_per_atom": 0, "magnetic_order": "none"}, "notes_on_the_results": {"notes": ["The conductivity would be 19% higher without four-phonon scattering, and unchanged in the relaxation-time approximation.", "Our own correction for the longest sound waves, which phono3py's mesh samples poorly, gives 12% of the conductivity.", "Tunnelling isn't calculated again for the mean values without four-phonon scattering, with one isotope of each element and in grains, but is held at 0.48 W/(m K).", "By the fitted force constants, the lowest optical mode at Γ is 62 cm⁻¹, moving the atoms mostly along a, with 76% of its kinetic energy on Ba and 11% on Zn; and the lowest mode of the waves that double the cell, at q = (1/2, 1/2, 0), is 46 cm⁻¹, with 57% of its kinetic energy on Ba, 22% on Zn and 14% on O.", "At 600 K its phonons are strongly damped. Heat then also shifts their frequencies, which is left out, and can change the value by a third or more.", "A separate calculation of its harmonic spectrum, by frozen waves, found no imaginary mode at its own wavevectors.", "The remaining notes are on the crystal's structure and ground state.", "The crystal's relaxation began in space group Cmc2_1 with 24 atoms in the primitive cell, and ended within 0.03 Å of the higher symmetry of space group Cmcm."]}, "run_times": {"this_property": ["Drawing of randomly displaced supercells: 2 s on 4 vCPUs (AMD EPYC).", "r²SCAN single point, 60 runs: from 7 s (96 atoms, 2 k-points) to 44 s (120 atoms, 9 k-points) on 16 vCPUs (AMD EPYC), summing to 15 min.", "r²SCAN single point, 2 runs (72 atoms, 2 k-points): 22 to 29 s each on 4 vCPUs (AMD EPYC).", "r²SCAN DFPT permittivity and Born charges with their ground state (24 atoms, 36 k-points, further k-points of its own for the field's response): 21 s on 16 vCPUs (AMD EPYC).", "phono3py and FourPhonon, phonon Boltzmann transport with three-phonon scattering and randomly sampled four-phonon processes, after a fit of force constants to given forces (24 atoms, 294 three-phonon q-points): 4.7 min on 16 vCPUs (Intel Xeon).", "Together these used 5.5 vCPU-hours."]}}